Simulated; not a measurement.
{"formula": "Sc5GeS5", "space_group": "C2/m", "property": "Bader charges", "method": {"name": "r²SCAN, with Bader's analysis of the density", "program": "our DFT code", "known_error": "In our tests on over 100 crystals, our DFT code's and VASP's mean charges of an element differed by 0.01 e in the median, and by about 0.3 e at most, in perchlorates, where our DFT code's match a calculation with all the electrons."}, "notes": ["Sites are numbered by element in the order of the structure's list, and are given only where an element's atoms differ by 0.05 e or more.", "A Bader charge is not an oxidation state: in a salt it's usually smaller, and in an alloy it also counts how the atoms share the space.", "Our own script averages the atoms' charges, and gives any maximum of the density on a bond between two like atoms of a non-metal or metalloid to those atoms.", "Electrons between the atoms, as in an electride, count as an atom's unless the density has a maximum there."], "values": {"mean_charges_e": {"Sc": 1.74, "Ge": -1.82, "S": -1.37}, "charges_of_unlike_sites_e": {"Sc1": 1.68, "Sc2": 1.75, "Sc3": 1.76, "S1": -1.32, "S2": -1.39, "S3": -1.38}, "mean_basin_volumes_Å3": {"Sc": 10.6, "Ge": 28.4, "S": 27.4}}, "structure": {"cell": {"a": 11.769, "b": 5.256, "c": 7.438, "beta": 108.38}, "sites": [["Sc", "2a", 0, 0, 0], ["Sc", "4i", 0.3346, 0, 0.6621], ["Sc", "4i", 0.3384, 0, 0.176], ["Ge", "2b", 0, 0.5, 0], ["S", "2d", 0, 0.5, 0.5], ["S", "4i", 0.17, 0, 0.3333], ["S", "4i", 0.1718, 0, 0.8406]], "relaxed_in": "r²SCAN", "starting_structure": "a calculated one from the Alexandria database"}, "ground_state": {"method": "r²SCAN", "program": "our DFT code", "energy_above_hull_meV_per_atom": 6, "magnetic_order": "none"}, "run_times": {"this_property": ["Our DFT code, r²SCAN single point with Bader charges (11 atoms, 450 k-points): 12 s on 16 vCPUs (AMD EPYC)."]}}